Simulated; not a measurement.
{"formula": "UCo4B", "space_group": "P6/mmm", "property": "plasma frequency and Fermi velocity", "method": {"name": "r²SCAN", "program": "The DFT code and BoltzTraP2 26.3.1", "known_error": "In our tests on 28 metals, its plasma frequencies missed the measured ones by 13% in the median and were mostly too high, most of all in the magnets Fe and FeSn, at 1.7 and 2.6 times the measured."}, "notes": ["BoltzTraP2 interpolated the bands from 126 irreducible k-points. The sums over the Fermi surface are at 300 K, without spin–orbit coupling. The plasma frequency is Drude's, unscreened. All electrons are taken to have one mean free path λ, which isn't calculated. Correlations that make electrons heavier are left out.", "In reality an actinide's 5f bands are much changed by spin–orbit coupling and by correlation, which are left out, so these figures are only a rough guide wherever those bands reach the Fermi level.", "These are the figures of the magnetic order that is given, and can change much with that order.", "The remaining notes are on the crystal's structure and ground state.", "r²SCAN puts the magnetic metals Cr, Fe and Co too low in energy beside many of their compounds, so one that has been made can seem unstable, most of all where that element is among its competing phases.", "A partly filled 5f shell has several states in r²SCAN, and a calculation can end in one that is up to 0.1 eV per atom above the lowest, with another gap and another ranking of the magnetic orders. In our tests, r²SCAN's volumes for metals with moments on uranium ran from 4% too small to 7% too large.", "DFT can miss strong correlation in the 5f bands of uranium, so the real states at the Fermi level may be quite different.", "r²SCAN can give a metal moments that are too large, or that the real one lacks, and can choose the wrong order."], "caution": "The crystal's structure or ground state is in some doubt; see the notes after the results.", "values": {"plasma_frequency_eV": 3.22, "rms_fermi_velocity_1e5_m_per_s": 2.14, "resistivity_times_mean_free_path_1e-16_ohm_m2": 12.8, "lowest_plasma_frequency_eV": 2.71, "highest_plasma_frequency_eV": 4.04, "resistivity_times_mean_free_path_along_best_axis_1e-16_ohm_m2": 11.1, "resistivity_times_mean_free_path_along_worst_axis_1e-16_ohm_m2": 13.8, "spin_polarisation_of_current_percent": 40}, "structure": {"cell": {"a": 4.927, "c": 6.821}, "sites": [["U", "1a", 0, 0, 0], ["U", "1b", 0, 0, 0.5], ["Co", "2c", "1/3", "2/3", 0], ["Co", "6i", 0.5, 0, 0.2904], ["B", "2d", "1/3", "2/3", 0.5]], "relaxed_in": "r²SCAN", "starting_structure": "a calculated one from the Materials Project"}, "ground_state": {"method": "r²SCAN", "program": "dft", "energy_above_hull_meV_per_atom": 12, "magnetic_order": "ferrimagnetic"}, "notes_on_the_results": {"notes": ["The plasma frequency is 2.71 eV in the ab plane and 4.04 along c, with a root mean square of 3.22.", "The resistivity times λ is 13.8 × 10⁻¹⁶ Ω m² in the ab plane and 11.1 along c, with a harmonic mean of 12.8.", "The mean plasma frequency is 2.69 eV for the majority spin and 1.77 eV for the minority spin, which add in squares. In these sums the two spins have 0.20 and 0.84 states per eV and atom, with root-mean-square velocities of 4.12 and 1.31 × 10⁵ m/s. With one relaxation time, the current's spin polarisation is 40%, in favour of the majority spin.", "The remaining notes are on the crystal's structure and ground state.", "The ground state's moments on uranium are the spins alone, without the orbital moments that spin–orbit coupling brings. The real moments on uranium, and their order, may be quite different, and in many such metals they vanish."]}, "run_times": {"this_property": ["r²SCAN single point with band energies, 3 runs (12 atoms, 800 k-points, spin-polarised): from 40 s (bands at 56 k-points) to 62 s (bands at 320 k-points) on 16 vCPUs (AMD EPYC), summing to 2.5 min.", "BoltzTraP2, band interpolation and Boltzmann transport, 2 runs (12 atoms, 18 bands): 9 s (56 irreducible k-points) and 9 s (126 irreducible k-points) on 4 vCPUs (AMD EPYC).", "Together these used 41 vCPU-minutes."]}}